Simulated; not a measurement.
{"material": "amorphous SiO₂/largely crystalline HfO₂ with an oxide layer of 75% Rb and 25% Mg", "family": "dipole layers between amorphous silica and largely crystalline hafnia", "design": {"dopant": "Rb", "codopant": "Mg", "share": 25}, "added_cations_1e14_per_cm2": {"Mg": 1.81, "Rb": 5.44}, "method": "Learned potentials made this structure. NEP89 quenched the two films, and PET-MAD relaxed them, and then, with every mass set to 25 u, melted the middle of the stack at 5000 K, held it at 3200 K for 4.5 ps, cooled it to 1400 K in 9 ps and then to 100 K, and relaxed it. r²SCAN at 500 eV (PAW, Γ point, dipole correction) then relaxed it for up to 12 steps, towards 0.12 eV/Å. Atoms tagged 0 stayed where the potentials put them, and those tagged 2 moved as one body. The undoped stacks' and crystalline oxides' values were calculated beforehand in the DFT code, with the same PAW files. A threshold shift is the vacuum step of a blank, which is the same stack with a layer of HfO₂, less this stack's.", "check_against_measurements": "This method missed its check: for six elements, differences between mean shifts were 0.32 V off, where 0.25 was allowed and predicting no change gives 0.44. That supports a large change's direction, and not its size. The other quantities are unchecked. No measured shift was compared for Rb.", "limits": "There is no silicon channel, gate metal or fixed charge, and the layer was put at the interface by hand. The potentials have no explicit long-range electrostatics. PET-MAD's energies favour large dipoles more than r²SCAN's do, so it probably exaggerates differences between layers. The slab's free faces can set its gap. The melt's height is fixed by an assumed volume for each oxide, which the added thickness mostly repeats.", "note": "This is one small glass. Its step scatters from glass to glass by 0.6 to 1.2 V, depending on the layer, so only the mean of many is a prediction. A state's shares are as the DFT code divides it among the atoms, and another division would give other shares.", "zero_of_the_shifts": "The blank only adds HfO₂ to HfO₂, which should shift nothing, yet its vacuum step lies 0.26 ± 0.05 V from that of the stack with no layer, for an unknown cause. So the zero of these shifts is unsure by about that much, and those from the blank were mostly more negative than the measured ones.", "threshold_shift_of_all_cells_V": {"mean": -1.719, "standard_error": 0.12, "cells": 122, "mean_from_the_stack_with_no_layer": -1.463}, "r2SCAN": {"vacuum_step_hafnia_less_silica_eV": 0.173, "slab_gap_eV": 3.764, "highest_filled_state_shares": {"O": 0.95, "Si": 0.0, "Hf": 0.05, "Rb": 0.0, "Mg": 0.0}, "lowest_empty_state_shares": {"O": 0.63, "Si": 0.19, "Hf": 0.03, "Rb": 0.15, "Mg": 0.01}, "threshold_shift_V": -1.189, "largest_force_left_eV_per_angstrom": 0.105, "dopants": {"Mg": {"effective_coordination_number": 4.33, "oxygen_bond_angstrom": 2.034, "share_of_its_oxygens_on_Si": 0.22, "share_of_its_oxygens_on_Hf": 0.78}, "Rb": {"effective_coordination_number": 5.48, "oxygen_bond_angstrom": 2.953, "share_of_its_oxygens_on_Si": 0.56, "share_of_its_oxygens_on_Hf": 0.52}}, "Si_O_Si_bridges": 45, "oxygens_on_one_Si": 6, "O_O_bonds": 0}, "structure_from_the_learned_potentials": {"cell_angstrom": [10.5, 10.5, 29.0], "elements": "O Si O O O Si Si Si Si O O Si O O O O Si O O O O O O Si O Si O O O O O Si O O O O Si O O Si O O Si O Si Si O O O Si Si Si Si O Si Si O Si O O O Si Si O O O O O O O O O O Hf O O O Hf Hf Hf O O O Hf O O O O Hf Hf Hf Hf O Hf Hf O O O O O Hf Hf O O O Hf Hf Hf O O O O O O O Hf O O O O O O O Hf O O Hf Hf Hf O O Hf O O O O Hf O O O O O O Hf Rb Mg O Mg O Rb O O Rb Rb Rb Rb O", "tags": "1001110111111100000110001101011101111010101110000101000111010000011100012222111221212111111121221122212122212222111211122112121221112211221122121111111111111", "positions_angstrom": [[8.529, 3.236, 16.03], [4.524, 10.298, 5.832], [1.972, 4.996, 6.378], [5.463, 9.341, 9.62], [1.984, 5.769, 10.303], [8.069, 1.185, 10.655], [3.104, 3.962, 6.949], [10.029, 6.435, 12.326], [5.896, 9.518, 11.167], [0.837, 5.382, 12.53], [8.75, 5.417, 12.687], [1.82, 9.963, 10.654], [3.13, 10.405, 9.782], [9.103, 1.802, 11.725], [4.598, 0.019, 7.47], [3.506, 0.895, 5.169], [0.924, 6.164, 6.844], [7.426, 4.479, 6.226], [9.435, 8.549, 8.542], [0.588, 3.338, 10.948], [10.034, 7.529, 13.43], [1.912, 10.171, 6.774], [0.801, 6.593, 8.413], [9.848, 1.529, 6.177], [0.896, 0.746, 10.929], [7.328, 4.694, 12.519], [3.828, 8.836, 5.608], [7.44, 2.26, 9.636], [4.62, 3.964, 6.281], [2.235, 9.313, 12.078], [4.662, 6.068, 10.481], [0.035, 7.656, 9.397], [3.237, 8.404, 8.127], [7.186, 3.516, 13.625], [6.035, 5.698, 12.796], [0.776, 1.997, 13.313], [3.558, 9.036, 12.957], [7.57, 10.186, 7.426], [5.768, 3.12, 15.867], [2.565, 8.672, 6.652], [6.941, 0.246, 11.398], [9.697, 3.078, 6.583], [7.2, 2.77, 15.198], [4.73, 9.926, 12.202], [5.25, 6.777, 11.855], [2.15, 1.126, 6.052], [9.974, 0.565, 7.49], [9.91, 5.659, 6.46], [6.497, 2.114, 6.813], [3.434, 5.102, 9.962], [7.138, 0.727, 6.242], [0.275, 1.97, 11.824], [8.919, 4.444, 6.931], [8.658, 4.427, 8.55], [4.135, 9.626, 8.755], [7.37, 3.876, 9.408], [6.337, 7.987, 11.561], [1.555, 4.568, 11.328], [6.092, 4.233, 8.428], [3.38, 9.588, 14.416], [2.488, 2.455, 6.948], [8.942, 10.105, 8.308], [6.124, 3.7, 6.884], [1.508, 7.546, 6.17], [8.492, 1.073, 5.397], [7.171, 4.398, 10.92], [8.867, 0.096, 9.815], [9.927, 6.9, 10.727], [3.309, 4.565, 8.414], [6.03, 0.002, 5.296], [0.724, 1.404, 5.32], [3.153, 3.977, 11.217], [3.608, 2.803, 22.013], [5.358, 3.92, 22.294], [0.111, 5.33, 21.812], [5.351, 5.29, 23.763], [1.804, 4.093, 20.164], [7.005, 0.592, 19.779], [7.092, 5.497, 19.616], [7.111, 1.336, 23.404], [7.109, 0.08, 21.822], [8.997, 9.421, 20.189], [1.857, 0.04, 23.776], [7.186, 10.341, 16.49], [7.106, 8.054, 22.005], [7.187, 9.577, 18.478], [2.008, 6.53, 19.572], [1.809, 1.474, 20.071], [1.716, 8.089, 18.352], [3.508, 0.299, 19.598], [0.062, 5.518, 19.61], [1.8, 2.759, 18.526], [3.596, 5.33, 21.812], [8.844, 2.944, 18.226], [8.862, 3.918, 22.297], [8.855, 5.293, 23.764], [5.005, 6.587, 19.255], [5.388, 4.247, 20.227], [8.864, 0.041, 23.774], [5.359, 0.041, 23.777], [5.356, 9.171, 22.304], [3.621, 5.188, 19.714], [3.605, 0.079, 21.82], [5.358, 9.472, 20.189], [0.111, 2.803, 22.015], [3.602, 6.582, 23.398], [1.859, 3.921, 22.301], [0.075, 0.324, 19.698], [0.11, 0.081, 21.816], [0.104, 8.055, 22.008], [5.362, 2.483, 23.823], [1.851, 7.734, 23.827], [0.133, 4.16, 18.072], [5.606, 9.07, 16.491], [8.886, 4.174, 20.051], [3.61, 1.334, 23.404], [8.802, 1.534, 19.84], [8.849, 6.676, 19.939], [0.159, 9.455, 18.194], [1.861, 2.483, 23.831], [5.356, 7.731, 23.826], [10.464, 6.931, 18.052], [0.096, 1.663, 18.034], [7.103, 6.584, 23.393], [7.32, 1.463, 17.759], [7.101, 5.329, 21.808], [5.534, 8.349, 18.5], [8.856, 9.171, 22.3], [0.11, 1.332, 23.404], [2.49, 7.667, 16.616], [7.177, 7.059, 18.124], [8.919, 8.217, 18.522], [7.112, 2.804, 22.01], [8.852, 7.733, 23.825], [8.644, 9.103, 16.384], [3.639, 9.202, 18.264], [1.854, 9.171, 22.301], [3.604, 8.054, 22.014], [3.015, 1.291, 17.847], [5.249, 1.485, 19.453], [1.855, 5.291, 23.774], [8.86, 2.484, 23.831], [3.518, 3.992, 18.09], [0.104, 6.585, 23.397], [0.695, 0.102, 15.667], [3.677, 9.135, 16.223], [1.058, 8.804, 9.87], [5.445, 2.92, 17.919], [7.115, 4.137, 18.203], [0.405, 4.146, 15.044], [4.061, 7.456, 12.756], [7.282, 1.132, 14.911], [8.355, 6.439, 15.547], [4.373, 5.649, 15.792], [8.97, 9.847, 13.277], [4.279, 2.015, 13.326], [1.848, 9.421, 20.132]]}, "structure_after_r2SCAN": {"cell_angstrom": [10.5, 10.5, 29.0], "elements": "O Si O O O Si Si Si Si O O Si O O O O Si O O O O O O Si O Si O O O O O Si O O O O Si O O Si O O Si O Si Si O O O Si Si Si Si O Si Si O Si O O O Si Si O O O O O O O O O O Hf O O O Hf Hf Hf O O O Hf O O O O Hf Hf Hf Hf O Hf Hf O O O O O Hf Hf O O O Hf Hf Hf O O O O O O O Hf O O O O O O O Hf O O Hf Hf Hf O O Hf O O O O Hf O O O O O O Hf Rb Mg O Mg O Rb O O Rb Rb Rb Rb O", "tags": "1001110111111100000110001101011101111010101110000101000111010000011100012222111221212111111121221122212122212222111211122112121221112211221122121111111111111", "positions_angstrom": [[8.548, 3.373, 15.807], [4.524, 10.298, 5.832], [1.972, 4.996, 6.378], [5.478, 9.352, 9.589], [2.01, 5.826, 10.284], [8.079, 1.224, 10.66], [3.104, 3.962, 6.949], [10.067, 6.487, 12.299], [5.902, 9.575, 11.135], [0.82, 5.372, 12.476], [8.728, 5.565, 12.655], [1.804, 10.014, 10.58], [3.13, 10.442, 9.733], [9.147, 1.841, 11.689], [4.598, 0.019, 7.47], [3.506, 0.895, 5.169], [0.924, 6.164, 6.844], [7.426, 4.479, 6.226], [9.435, 8.549, 8.542], [0.574, 3.402, 10.788], [10.17, 7.593, 13.38], [1.912, 10.171, 6.774], [0.801, 6.593, 8.413], [9.848, 1.529, 6.177], [0.892, 0.807, 10.814], [7.326, 4.817, 12.452], [3.828, 8.836, 5.608], [7.415, 2.311, 9.681], [4.62, 3.964, 6.281], [2.187, 9.346, 11.996], [4.659, 6.132, 10.454], [0.052, 7.678, 9.381], [3.237, 8.404, 8.127], [7.194, 3.582, 13.457], [6.014, 5.784, 12.762], [0.902, 2.14, 13.156], [3.523, 9.137, 12.869], [7.57, 10.186, 7.426], [5.77, 3.262, 15.678], [2.565, 8.672, 6.652], [6.951, 0.287, 11.388], [9.697, 3.078, 6.583], [7.201, 2.885, 15.025], [4.686, 10.003, 12.085], [5.236, 6.86, 11.828], [2.15, 1.126, 6.052], [9.974, 0.565, 7.49], [9.91, 5.659, 6.46], [6.497, 2.114, 6.813], [3.448, 5.136, 9.952], [7.138, 0.727, 6.242], [0.311, 2.047, 11.706], [8.919, 4.444, 6.931], [8.658, 4.427, 8.55], [4.135, 9.626, 8.755], [7.368, 3.914, 9.405], [6.343, 8.054, 11.551], [1.55, 4.595, 11.264], [6.092, 4.233, 8.428], [3.349, 9.807, 14.276], [2.488, 2.455, 6.948], [8.942, 10.105, 8.308], [6.124, 3.7, 6.884], [1.508, 7.546, 6.17], [8.492, 1.073, 5.397], [7.188, 4.555, 10.854], [8.848, 0.129, 9.798], [9.951, 6.934, 10.701], [3.309, 4.565, 8.414], [6.03, 0.002, 5.296], [0.724, 1.404, 5.32], [3.145, 4.004, 11.182], [3.619, 3.02, 21.761], [5.369, 4.136, 22.042], [0.122, 5.546, 21.56], [5.363, 5.507, 23.511], [1.812, 4.291, 19.908], [7.031, 0.768, 19.534], [7.103, 5.679, 19.371], [7.122, 1.553, 23.152], [7.12, 0.296, 21.57], [8.991, 9.642, 19.94], [1.868, 0.257, 23.524], [7.185, 10.476, 16.269], [7.117, 8.27, 21.753], [7.2, 9.743, 18.234], [2.022, 6.72, 19.325], [1.837, 1.674, 19.825], [1.715, 8.275, 18.121], [3.524, 0.489, 19.355], [0.078, 5.71, 19.371], [1.811, 2.944, 18.289], [3.608, 5.547, 21.561], [8.858, 3.121, 18.006], [8.873, 4.135, 22.045], [8.866, 5.51, 23.512], [4.992, 6.758, 18.966], [5.402, 4.441, 19.962], [8.875, 0.257, 23.522], [5.37, 0.258, 23.525], [5.367, 9.388, 22.052], [3.626, 5.375, 19.469], [3.616, 0.296, 21.568], [5.378, 9.662, 19.941], [0.122, 3.02, 21.763], [3.613, 6.798, 23.146], [1.87, 4.137, 22.049], [0.09, 0.516, 19.456], [0.121, 0.298, 21.564], [0.116, 8.272, 21.756], [5.373, 2.7, 23.572], [1.862, 7.95, 23.576], [0.14, 4.348, 17.829], [5.609, 9.193, 16.255], [8.892, 4.379, 19.798], [3.621, 1.551, 23.152], [8.821, 1.737, 19.606], [8.867, 6.881, 19.716], [0.156, 9.64, 17.954], [1.872, 2.7, 23.579], [5.367, 7.948, 23.574], [10.469, 7.112, 17.819], [0.112, 1.846, 17.784], [7.114, 6.8, 23.141], [7.356, 1.624, 17.521], [7.112, 5.546, 21.556], [5.542, 8.522, 18.272], [8.868, 9.388, 22.048], [0.122, 1.549, 23.152], [2.478, 7.85, 16.384], [7.195, 7.236, 17.897], [8.927, 8.398, 18.312], [7.124, 3.021, 21.758], [8.863, 7.95, 23.573], [8.652, 9.27, 16.112], [3.649, 9.373, 18.051], [1.865, 9.388, 22.049], [3.615, 8.271, 21.762], [3.006, 1.455, 17.58], [5.267, 1.662, 19.204], [1.866, 5.508, 23.522], [8.871, 2.701, 23.579], [3.519, 4.174, 17.836], [0.116, 6.802, 23.146], [0.728, 0.266, 15.494], [3.681, 9.314, 16.052], [1.065, 8.853, 9.781], [5.458, 3.119, 17.72], [7.14, 4.328, 17.95], [0.511, 4.19, 14.98], [4.045, 7.556, 12.713], [7.258, 1.26, 14.704], [8.51, 6.497, 15.494], [4.386, 5.826, 15.602], [8.99, 9.846, 13.226], [4.215, 2.053, 13.426], [1.849, 9.624, 19.876]]}, "run_times": ["melt and quench of 2 cells with the learned potential PET-MAD, 64 runs (157 atoms): 2,213 to 6,063 s each on 4 vCPUs (AMD EPYC, Intel Xeon).", "r²SCAN relaxation, 122 runs (157 atoms): 121 to 1,077 s each on 16 vCPUs (AMD EPYC, Intel Xeon).", "HSE06 single point, 4 runs (157 atoms): 434 to 821 s each on 16 vCPUs (AMD EPYC, Intel Xeon)."]}